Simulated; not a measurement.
{"title": "The residual resistivity of VSi2 (C40) with a long-range order of 0.50", "composition, at.%": {"V": 33.3, "Si": 66.7}, "the perfect crystal": "VSi2 (C40), P6_222 (180)", "series": ["The residual resistivity of VSi2 (C40) as it loses its order", "The residual resistivity of silicides with a long-range order of about 0.5"], "method": "The Kubo–Greenwood formula, summed by our own script on the levels and velocities of plane-wave PAW DFT in VASP 6.6.1, in PBEsol, r²SCAN and LDA, all on structures that PBEsol relaxed at 400 eV on 2×2×2 k-points. Each method has one self-consistent run on each cell, on 8 other inequivalent k-points, at 400 eV, with a Gaussian smearing of 0.1 eV and the PBE PAW datasets Si and V_pv. The moments are collinear and began parallel, but were free to turn over, and no other magnetic order was tried. Each spin's resistivity is fitted alone, and the two are combined in parallel, as if no spin flipped. PBEsol comes first, since r²SCAN tends to overestimate metals' moments. Since weak moments are easily lost, each run's charge first settled without spin, and moments of 1.2 μB on each V then had 20 steps of plain mixing, before Pulay's. The atoms' relaxation lacked that care, and may have had smaller moments or none. The perfect crystal was run without spin. A periodic cell conducts perfectly by itself, so each one's conductivity, as a mean over directions, was summed with an added scattering rate η of 0.1 to 0.5 eV (a Lorentzian's half width), and fitted to 1/(ρ + aη) + cη. The result is the cells' mean ρ, and the extrapolation is our own. The atoms are at rest, so it leaves out phonons, as well as grain boundaries, surfaces, spin–orbit coupling and localisation beyond the cell.", "structures found by": "Three supercells of different shapes each had 63 V and 126 Si sites. In each, 21 random atoms of each element swapped places. The long-range order is 1 less the shares of each element's sites that hold the other, so that 0 is random. Each cell was shaken and relaxed on the learned potential PET-MAD, and PBEsol then relaxed its atoms and its cell. The disorder is frozen in, and wasn't annealed. We didn't calculate whether the crystal would hold so much, or would hold it in this form, so a real film may instead have other defects, clusters or a second phase.", "our tests": "We compared about 680 of our results with about 3 defects for each 100 sites, in PBEsol, with the dilute limit by another method and program, which they needn't match exactly. In hosts with ample carriers, about 530 defects with no spin gave a median of 0.99 times that limit, with four fifths between 0.78 and 1.22 times, and all between 0.3 and 2.5. Another 70 weak scatterers, whose limit is under 5 µΩ·cm, gave 0.8 to 2.3 times, and 34 that were run with spin 0.2 to 1.9. In semimetals and other hosts with few carriers, 46 gave 0.1 to 3.3 times. That leaves out the cases that we call unresolved and ten whose guests lay in another place, and no larger amount was compared. The functionals share these errors, so their spread is no bound on them.", "lab check": "This method narrowly passed its lab check on crystals. r²SCAN (or PBEsol, for three with moments) was off by a factor of 1.32 on average, where our limit for passing is 1.35, against the measured residual resistivities of 21 crystals with 2 to 26% of vacancies or solutes. It gave 0.6 to 1.3 times the measured value, but 3.5 times for one nitride whose perfect crystal is unstable. It put in the right order all ten pairs that differ only in amount, and whose measured values differ by over 20%. None had interstitials or exchanged atoms, and none was of NiAl, TiN, Ru, Mo, Rh or Ir.", "doubts": ["Its moments began parallel, and its electrons' spins never flip. Unaligned moments or spin–orbit coupling could raise the value. r²SCAN tends to overestimate metals' moments.", "Some of these results are doubtful; see the notes after them."], "results": {"PBEsol": {"the residual resistivity, in µΩ·cm": 196, "the same from each cell alone, µΩ·cm": [188, 192, 208], "the same from η of 0.2 to 0.6 eV, µΩ·cm": 194, "the same for each spin alone, along the starting moments and against them, as a mean over the cells with spin, µΩ·cm": [390, 390], "the same for the perfect crystal, which should give zero, µΩ·cm": 18.7, "states at the Fermi level, per eV and atom": 0.54, "the perfect crystal's states there": 0.72, "energy over the perfect crystal, eV per atom": 0.354, "mean and largest size of an atom's moment, μB": [0.0, 0.21], "each cell's net moment and the sum of its atoms' moments' sizes, μB": [[0.0, 0.0], [0.0, 0.0]]}, "r²SCAN": {"the residual resistivity, in µΩ·cm": 208, "the same from each cell alone, µΩ·cm": [203, 201, 220], "the same from η of 0.2 to 0.6 eV, µΩ·cm": 205, "the same for each spin alone, along the starting moments and against them, as a mean over the cells with spin, µΩ·cm": [420, 410], "the same for the perfect crystal, which should give zero, µΩ·cm": 17.2, "states at the Fermi level, per eV and atom": 0.48, "the perfect crystal's states there": 0.66, "energy over the perfect crystal, eV per atom": 0.365, "mean and largest size of an atom's moment, μB": [0.02, 0.86], "each cell's net moment and the sum of its atoms' moments' sizes, μB": [[3.8, 6.3], [2.4]]}, "LDA": {"the residual resistivity, in µΩ·cm": 195, "the same from each cell alone, µΩ·cm": [188, 192, 207], "the same from η of 0.2 to 0.6 eV, µΩ·cm": 193, "the same for each spin alone, along the starting moments and against them, as a mean over the cells with spin, µΩ·cm": [390, 390], "the same for the perfect crystal, which should give zero, µΩ·cm": 18.9, "states at the Fermi level, per eV and atom": 0.54, "the perfect crystal's states there": 0.72, "energy over the perfect crystal, eV per atom": 0.356, "mean and largest size of an atom's moment, μB": [0.0, 0.0], "each cell's net moment and the sum of its atoms' moments' sizes, μB": [[0.0, 0.0], [0.0, 0.0], [0.0, 0.0]]}}, "the methods' range, as % of their mean": 7, "each element's rough share of the states at the Fermi level within the atoms' spheres, in PBEsol, %": {"V": 86, "Si": 14}, "the relaxed cells, in PBEsol": {"density, g/cm³": 4.52, "the perfect crystal's density, g/cm³": 4.76, "swelling over the perfect crystal with as many sites, % by volume (unsure by 0.5 points or more)": 5.3, "the largest principal strain of any cell against the perfect crystal, at equal volumes, % (unsure by up to 2 points)": 4.1, "rms move of the atoms from their sites, Å": 0.43, "shortest and typical distance from an atom of the first element to the nearest of the second, Å": {"V–V": [2.39, 2.63], "V–Si": [2.3, 2.44], "Si–Si": [2.31, 2.45]}}, "the first cell": {"vectors, Å": [[-11.567, 3.946, -0.046], [2.29, 4.025, -12.865], [-6.997, -11.927, -6.409]], "atoms, Å": [["Si", -9.41, -1.23, -16.1], ["Si", -12.73, -0.77, -14.01], ["Si", -12.78, -4.52, -5.37], ["Si", -11.91, -2.54, -16.13], ["Si", -7.64, -3.65, -13.94], ["Si", -12.78, -7.25, -5.25], ["Si", -6.9, -7.15, -9.57], ["Si", -6.92, -4.7, -9.6], ["Si", -8.14, -4.64, -11.66], ["Si", -9.36, -6.3, -9.53], ["Si", -5.88, -7.54, -7.45], ["Si", -8.24, -7.38, -11.65], ["Si", -4.92, -3.45, -16.03], ["Si", -4.77, -1.04, -16.04], ["Si", -8.13, -1.03, -14.07], ["Si", -8.27, -4.64, -5.42], ["Si", -7.16, -2.46, -16.06], ["Si", -3.55, -3.38, -13.73], ["Si", -8.29, -7.28, -5.39], ["Si", -12.54, -0.23, -7.6], ["Si", -10.59, -0.94, -11.97], ["Si", -11.27, -2.27, -9.95], ["Si", -8.05, -3.33, -7.61], ["Si", -10.54, -3.52, -11.92], ["Si", -12.57, -1.5, -5.48], ["Si", -8.24, 1.64, -14.18], ["Si", -9.5, -1.47, -3.41], ["Si", -11.05, 3.56, -13.89], ["Si", -10.35, -0.39, -5.55], ["Si", -5.9, 0.54, -13.87], ["Si", -10.41, -3.26, -5.4], ["Si", -14.45, -2.22, -7.28], ["Si", -13.75, -3.83, -10.04], ["Si", -5.64, -4.78, -7.46], ["Si", -3.83, -4.98, -11.87], ["Si", -4.26, -6.21, -9.37], ["Si", -12.47, -3.45, -7.77], ["Si", -15.24, -3.46, -11.85], ["Si", -13.93, -1.49, -3.26], ["Si", -3.48, -0.81, -13.97], ["Si", -2.26, -2.45, -16.08], ["Si", -10.47, 0.44, -14.13], ["Si", -15.39, -3.53, -5.35], ["Si", -4.81, -1.45, -9.61], ["Si", -8.01, -0.85, -7.62], ["Si", -3.42, -3.48, -7.48], ["Si", -5.78, -2.82, -11.65], ["Si", -4.0, 2.18, -14.01], ["Si", -4.67, -1.55, -2.91], ["Si", -6.17, 3.41, -14.01], ["Si", -7.06, -2.67, -3.33], ["Si", -6.0, -3.55, -5.39], ["Si", -11.2, 1.53, -12.11], ["Si", -8.8, 2.42, -7.72], ["Si", -7.03, 0.53, -9.57], ["Si", -6.99, 2.96, -9.36], ["Si", -10.83, 3.7, -7.69], ["Si", -8.04, 3.45, -11.71], ["Si", -9.33, 1.69, -10.42], ["Si", -5.86, 0.49, -7.36], ["Si", -7.95, 0.41, -12.02], ["Si", -7.12, 2.49, -3.21], ["Si", -10.44, 3.12, -1.2], ["Si", -8.12, 2.98, -5.37], ["Si", -6.08, 0.64, -1.01], ["Si", -7.63, 0.45, -5.5], ["Si", -11.4, 2.68, -9.85], ["Si", -3.63, -1.1, -7.04], ["Si", -1.28, -0.4, -11.78], ["Si", -2.36, -2.84, -9.61], ["Si", -10.27, 0.58, -7.82], ["Si", -3.81, -2.51, -4.98], ["Si", -11.62, 2.44, -3.42], ["Si", -3.06, -0.55, -0.88], ["Si", -1.11, -0.57, -5.5], ["Si", -2.35, -2.89, -3.03], ["Si", -8.2, 4.67, -14.1], ["Si", -5.79, 2.41, -11.57], ["Si", -4.03, 2.38, -7.55], ["Si", -2.61, -0.36, -9.68], ["Si", -2.2, 2.94, -9.59], ["Si", -6.15, 3.56, -7.12], ["Si", -3.24, 3.52, -11.7], ["Si", -4.53, 1.24, -9.66], ["Si", -2.02, 0.74, -7.44], ["Si", -3.36, 0.89, -12.0], ["Si", -11.0, -10.03, -7.28], ["Si", -9.33, -9.74, -9.61], ["Si", -13.14, -8.5, -7.33], ["Si", -10.46, -8.55, -11.78], ["Si", -4.72, 0.95, -3.23], ["Si", -0.95, 0.37, -1.69], ["Si", -3.47, 0.91, -5.41], ["Si", -11.78, -6.44, -13.77], ["Si", -14.89, -4.8, -13.97], ["Si", -6.77, 5.63, -9.63], ["Si", -5.7, 4.94, -11.67], ["Si", -15.51, -6.18, -11.66], ["Si", -11.39, -8.47, -9.15], ["Si", -11.6, -5.23, -9.52], ["Si", -14.96, -4.76, -7.57], ["Si", -12.73, -4.96, -11.93], ["Si", -14.17, -6.41, -9.45], ["Si", -10.41, -7.12, -7.45], ["Si", -12.5, -7.43, -11.0], ["Si", -9.34, 6.75, -9.74], ["Si", -0.78, 2.74, -7.65], ["Si", -8.07, 4.8, -7.59], ["Si", -10.39, 5.27, -11.5], ["Si", -8.16, -8.56, -7.92], ["Si", -6.1, -8.66, -11.72], ["Si", -6.65, -10.06, -9.79], ["Si", -15.29, -7.37, -7.47], ["Si", -10.63, 4.53, -5.42], ["Si", -8.22, -9.7, -5.85], ["Si", -14.62, -2.33, -14.16], ["Si", -5.94, -8.82, -5.37], ["Si", -4.66, -6.56, -16.4], ["Si", -12.54, -3.75, -14.06], ["Si", -14.82, -3.5, -18.37], ["Si", -7.46, -6.16, -13.62], ["Si", -7.12, -5.21, -16.12], ["Si", -9.78, -4.97, -13.85], ["Si", -8.29, -4.53, -18.19], ["Si", -9.29, -6.41, -16.06], ["Si", -5.38, -7.48, -13.69], ["V", -15.14, -5.97, -5.42], ["V", -10.44, -2.25, -14.07], ["V", -9.24, -3.78, -16.04], ["V", -10.43, -5.99, -11.61], ["V", -8.01, -6.0, -7.57], ["V", -10.26, -4.63, -7.48], ["V", -10.54, -6.01, -5.3], ["V", -5.74, -2.02, -14.0], ["V", -12.88, -2.3, -12.07], ["V", -10.47, -1.91, -7.53], ["V", -9.35, -3.78, -9.7], ["V", -9.21, -0.74, -9.8], ["V", -7.04, 0.06, -16.04], ["V", -11.82, -2.73, -3.48], ["V", -5.9, -6.17, -11.52], ["V", -13.53, -1.48, -9.42], ["V", -6.07, -6.2, -5.23], ["V", -1.27, -2.06, -13.85], ["V", -11.74, -0.03, -16.12], ["V", -3.7, -4.94, -5.4], ["V", -8.21, -2.1, -11.96], ["V", -5.78, -2.16, -7.43], ["V", -4.62, -3.9, -9.72], ["V", -5.64, -0.1, -11.51], ["V", -7.15, -2.1, -9.7], ["V", -8.06, -2.01, -5.42], ["V", -4.74, -4.11, -3.22], ["V", -5.26, -0.66, -5.16], ["V", -1.69, 1.02, -13.89], ["V", -10.46, 2.08, -5.7], ["V", -8.19, 1.89, -1.11], ["V", -6.99, -0.19, -3.13], ["V", -9.26, 1.01, -3.67], ["V", -3.46, -1.78, -11.7], ["V", -1.29, -1.64, -7.78], ["V", -11.55, 0.25, -9.91], ["V", -13.41, 0.3, -11.83], ["V", -10.37, 5.83, -13.97], ["V", -11.7, -0.08, -3.4], ["V", -13.11, 0.99, -5.49], ["V", -5.71, 2.02, -5.34], ["V", -2.49, -0.32, -3.4], ["V", -8.02, 5.93, -11.83], ["V", -4.63, 3.86, -9.6], ["V", -11.43, -5.07, -15.8], ["V", -12.62, -4.49, -17.99], ["V", -9.47, -7.55, -13.87], ["V", -12.75, -5.96, -7.35], ["V", -1.08, 2.21, -11.7], ["V", -10.17, 6.0, -7.46], ["V", -9.23, 4.08, -9.61], ["V", 1.37, 3.86, -12.01], ["V", -0.53, 0.96, -9.5], ["V", -1.24, 1.97, -5.37], ["V", -6.07, -10.1, -7.44], ["V", -9.26, 4.01, -3.34], ["V", -16.25, -4.57, -9.73], ["V", -14.02, -3.83, -16.08], ["V", -14.41, -0.86, -16.04], ["V", -5.31, -5.16, -14.34], ["V", -10.41, -5.91, -18.22], ["V", -6.93, -7.64, -15.77], ["V", -7.93, -7.03, -18.08]]}, "notes_on_the_results": {"doubts": ["The perfect crystal should give zero, but gives 19 µΩ·cm in PBEsol and 19 µΩ·cm in LDA, as the fit can take low transitions between a crystal's own bands for scattering. But these cells' spectrum in PBEsol is flat on average up to 0.3 eV, and each method's value is within 10% of what its lowest 0.05 eV gives with no fit, so the fit probably doesn't err so here.", "The perfect crystal has few or slow carriers, which so few k-points sample poorly, so with few or weak defects the value may be off severalfold.", "In the relaxation up to 18% of a cell's atoms on sites moved by over 0.6 Å, so the lattice has partly rebuilt itself, and the name says only how it began.", "A cell changed its shape by 4%, which a film's surroundings might not allow."]}, "run_times": ["relaxations with the learned potential PET-MAD, and not DFT, 4 runs (189 atoms): 39 to 87 s each on 4 vCPUs (AMD EPYC, Intel Xeon).", "PBEsol test for moments, in VASP, 4 runs (189 atoms): 1,002 to 1,695 s each on 32 vCPUs (AMD EPYC, Intel Xeon).", "PBEsol relaxation, in VASP, 5 runs (189 atoms): 495 to 4,581 s each on 32 vCPUs (AMD EPYC, Intel Xeon).", "r²SCAN single point with optical matrix elements, in VASP, 6 runs (189 atoms): 1,369 to 13,001 s each on 32 vCPUs (AMD EPYC, Intel Xeon).", "PBEsol single point with optical matrix elements, in VASP, 6 runs (189 atoms): 1,446 to 6,000 s each on 32 vCPUs (AMD EPYC, Intel Xeon).", "LDA single point with optical matrix elements, in VASP, 6 runs (189 atoms): 812 to 5,406 s each on 32 vCPUs (AMD EPYC, Intel Xeon)."]}